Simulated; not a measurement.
{"formula": "PuZrN2Te", "space_group": "P2_1/m", "property": "electric field gradients and quadrupole couplings", "method": {"name": "r²SCAN", "program": "dft", "known_error": "In our tests on 74 crystals, none a known magnet or with a U, 83 quadrupole couplings lay typically 10% from the measured ones, but small ones can be far off, and in four salts with nearly degenerate d orbitals Fe's Mössbauer splittings were mostly 1.6 to 3 times too large."}, "notes": ["The gradients are for atoms at rest. Vzz is the tensor's principal value of largest size. A coupling is the size of eQVzz/h, for the isotope's tabulated quadrupole moment Q (Stone, IAEA, INDC(NDS)-0833, 2021). A site's number counts its element's sites in the structure's order.", "Spin–orbit coupling is left out, which can move the gradients at and beside Pu and Te. In our tests it moved some heavy elements' by next to nothing, and Bi's in Bi₂Se₃ by over half.", "The gradients are those of the magnetic state, whose order, uneven filling of the orbitals or slight distortion can give a site a gradient or an asymmetry that the structure's symmetry forbids. Where it makes a site's atoms differ, the largest is given. An NQR line leaves out the hyperfine field of that order, which would split it.", "The remaining notes are on the crystal's structure and ground state.", "A partly filled 5f shell has several states in r²SCAN, and a calculation can end in one that is up to 0.1 eV per atom above the lowest, with another gap and another ranking of the magnetic orders. In our tests, r²SCAN's volumes for metals with moments on plutonium ran from 6% too small to 10% too large.", "The ground state's moments on plutonium are the spins alone, without the orbital moments that spin–orbit coupling brings. The real moments on plutonium, and their order, may be quite different, and in many such metals they vanish.", "DFT can miss strong correlation in the 5f bands of plutonium, so the real states at the Fermi level may be quite different.", "r²SCAN can give a metal moments that are too large, or that the real one lacks, and can choose the wrong order."], "caution": "Some of these results are doubtful; see the notes after them.", "structure": {"cell": {"a": 6.728, "b": 4.02, "c": 7.614, "beta": 108.07}, "sites": [["Pu", "2e", 0.1747, 0.25, 0.425], ["Zr", "2e", 0.1388, 0.25, 0.9104], ["N", "2e", 0.9755, 0.25, 0.6203], ["N", "2e", 0.9918, 0.25, 0.118], ["Te", "2e", 0.5448, 0.25, 0.2364]], "relaxed_in": "r²SCAN", "starting_structure": "a calculated one from the Alexandria database"}, "values": {"sites": {"Pu": {"Vzz_1e21_V_per_m2": null}, "Zr": {"Vzz_1e21_V_per_m2": 10.8, "asymmetry": 0.51, "isotope": "91Zr", "quadrupole_coupling_size_MHz": 45.9, "highest_NQR_line_MHz": 13.2}, "N1": {"Vzz_1e21_V_per_m2": 0.33, "asymmetry": 0.56, "Vzz_axis": "at 75° to its shortest bond (to Zr)", "isotope": "14N", "quadrupole_coupling_size_MHz": 0.161, "highest_NQR_line_MHz": 0.144}, "N2": {"Vzz_1e21_V_per_m2": -1.04, "asymmetry": 0.49, "Vzz_axis": "towards a neighbouring Zr", "isotope": "14N", "quadrupole_coupling_size_MHz": 0.514, "highest_NQR_line_MHz": 0.449}, "Te": {"Vzz_1e21_V_per_m2": 3.05, "asymmetry": 0.85}}}, "ground_state": {"method": "r²SCAN", "program": "dft", "energy_above_hull_meV_per_atom": 14, "magnetic_order": "ferromagnetic"}, "notes_on_the_results": {"notes": ["In 10²¹ V/m², Vzz comes out as +34.1 (asymmetry 0.31) at Pu. That isn't given as a value, since the f shell may be partly filled, and this calculation can't be relied on for which of its orbitals are filled.", "By Löwdin's projections, N1's p orbital along the axis of Vzz holds 1.34 electrons, and the two across it 1.33 each on average; N2's p orbital along the axis of Vzz holds 1.39 electrons, and the two across it 1.38 each on average. These counts move charge from anions to cations, so they compare only between sites with like neighbours, and to about 0.03 electron. In our tests an imbalance of under 0.2 electron followed the gradient poorly.", "At Zr and Te, a coarser mesh of k-points may change the gradient by up to a quarter, or by 0.04 × 10²¹ V/m² where it is small.", "Where the asymmetry is near 1, Vzz's sign and axis say little.", "The remaining notes are on the crystal's structure and ground state.", "The ground state's bands, in r²SCAN, touch or overlap only slightly, and that functional can close a real gap.", "Spin–orbit coupling takes the ground state's density of states at the Fermi level from 0.10 to 0.14 per eV per atom."]}, "run_times": {"this_property": ["r²SCAN single point with electric field gradients, 2 runs (10 atoms, spin-polarised): 2.8 min (1,980 k-points) and 3.0 min (896 k-points) on 16 vCPUs.", "r²SCAN single point (10 atoms, 576 k-points, spin-polarised): 62 s on 16 vCPUs (AMD EPYC).", "Together these used 1.8 vCPU-hours."]}}